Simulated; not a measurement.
{"formula": "MgCrTiS4", "space_group": "Imma", "property": "magnetic moments under pressure", "method": {"name": "r²SCAN, from cells of slightly less and more volume with the shape and atoms relaxed, at 0 K", "program": "dft", "known_error": "In our tests of r²SCAN on three strongly magnetic metals, the net moment's fall with pressure was within 12% of the measured one in two of them, but three times too small in YFe₂, and in 29 crystals whose d ln m/d ln V was 1 or more, another meta-GGA found no magnetic order in half, and typically differed by a factor of two in the rest."}, "notes": ["The remaining notes are on the crystal's structure and ground state.", "Without a U, r²SCAN can turn an insulating sulfide or selenide with moments into a metal, as r²SCAN did GaV₄S₈ in our tests, though most such metals had no gap in HSE06 either.", "r²SCAN can give a metal moments that are too large, or that the real one lacks, and can choose the wrong order."], "values": {"log_moment_slope_with_log_volume": 0.33, "hydrostatic_bulk_modulus_GPa": 84.7}, "structure": {"cell": {"a": 7.221, "b": 7.317, "c": 10.313}, "sites": [["Mg", "4e", 0, 0.25, 0.6261], ["Cr", "4a", 0, 0, 0], ["Ti", "4c", 0.25, 0.25, 0.25], ["S", "8h", 0, 0.0175, 0.2363], ["S", "8i", 0.2245, 0.25, 0.0089]], "relaxed_in": "r²SCAN", "starting_structure": "a calculated one from the Materials Project"}, "ground_state": {"method": "r²SCAN", "program": "dft", "energy_above_hull_meV_per_atom": 48, "magnetic_order": "ferromagnetic"}, "notes_on_the_results": {"notes": ["With 2% less and more volume (steps of 0.02 in ln V), and the shape and atoms relaxed, in the same magnetic order, the pressure changes by +1.77 and −1.62 GPa, which is a bulk modulus of 84.7 GPa. Each 1% of volume changes a by 0.35%, b by 0.32% and c by 0.33%.", "The integral of the spin density's size, which is 0.66 μB per atom, changes by −0.65% when squeezed and by +0.66% when stretched, so d ln m/d ln V is 0.33. The net moment doesn't change."]}, "run_times": {"this_property": ["r²SCAN relaxation in a fixed cell, 6 runs (14 atoms, 7×7×7 k-mesh, spin-polarised): from 25 s (1 step) to 45 s (3 steps) on 16 vCPUs (AMD EPYC), summing to 3.4 min."]}}